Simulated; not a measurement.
{"property": "how strain changes a point defect's energies", "host": "WC-type TaN", "formula": "TaN", "defect": "W on a site of Ta", "symbol": "W_Ta", "method": "Plane-wave PAW DFT, in a supercell of 96 sites with 5×5×4 k-points, Methfessel–Paxton smearing of 0.2 eV and the defect's own symmetry, at 0 K and without vibrations, dispersion or spin–orbit coupling. It started on that site and was rattled and relaxed, and no other site was searched. PBEsol relaxed the atoms to 0.005 eV/Å without strain, and to 0.01 at each strain of the series. r²SCAN and RPBE each moved the atoms again, without strain. Each method has its own lattice and elastic constants, and its cutoff's middle is 510 eV in PBEsol, 570 eV in r²SCAN and 510 eV in RPBE. Each relaxed cell was searched for lower electronic states of that symmetry. A strained one starts from the unstrained structure and magnetic order, so another form may come lower under strain. Dipoles come from the stress less the perfect supercell's, averaged over the defect's own symmetry.", "known_error": "On about 4×4×4 k-points the main method (PBEsol, or RPBE in Fe, Co and Ni) missed 63 measured volumes of solutes and vacancies in elemental metals by just over 25% of their mean size on average, with every clear sign right, which narrowly fails a mark that was set beforehand. It was worst in iron and for both vacancies that were checked, whose contractions came out about twice the measured ones. No compound was checked. The series' departures from straight lines depend on the k-mesh, and are unsure.", "definitions": "Strain and stress are positive in tension. The conventional cell's a lies along x and its b in the plane of x and y, and tensors are listed as xx, yy, zz, yz, xz and xy. The elastic dipole is minus the formation energy's slope in the strain, with the atoms' chemical potentials fixed. The relaxation volume is that energy's slope in the pressure, where 1 Å³ is 6.24 meV/GPa. It's the crystal's change of volume at a fixed number of sites. An atom's listed neighbours are only its nearest, and may leave out bonds that are over about a tenth longer. Under biaxial strain the crystal is a film on the named plane with a free face, and under uniaxial stress a bar along the named direction with free sides, both by linear elasticity.", "notes": ["In this host the slopes under biaxial strain or uniaxial stress may depend on the k-mesh. In three of eight repeats on a finer k-mesh in non-cubic metals, a single defect's slope under biaxial strain or uniaxial stress moved by 12 to 17%, while its volume held.", "In r²SCAN the program doubted the state or energy of the defect (carriers_across_gap).", "At some strains the program doubted the state or energy of the defect (carriers_across_gap)."], "host_crystal": {"space_group": "P-6m2", "a_b_c_Å": {"PBEsol": [2.924, 2.924, 2.871], "r²SCAN": [2.936, 2.936, 2.885], "RPBE": [2.964, 2.964, 2.913]}, "volume_per_atom_Å3": {"PBEsol": 10.63, "r²SCAN": 10.77, "RPBE": 11.08}, "bulk_modulus_GPa": {"PBEsol": 359, "r²SCAN": 356, "RPBE": 319}, "elastic_constants_in_PBEsol_GPa": {"C11": 666, "C12": 216, "C13": 156, "C33": 852, "C44": 254, "C66": 225}}, "structure_in_PBEsol": {"point_group_within_0.04_Å": "-6m2", "in_words": "One W has 6 N at 2.20 Å, and lies on a site of Ta, which in the perfect crystal has 6 neighbours at a mean 2.22 Å.", "nearest_atoms_Å": ["W 0.00 0.00 0.00", "N 0.00 1.68 -1.42", "N 1.45 -0.84 -1.42", "N -1.45 -0.84 -1.42", "N 0.00 1.68 1.42", "N 1.45 -0.84 1.42", "N -1.45 -0.84 1.42"]}, "Bader_charges_and_volumes_in_PBEsol": "W +1.26 e and 12.6 Å³; the perfect host's N -1.57 e and 9.6 Å³; the perfect host's Ta +1.57 e and 11.6 Å³", "elastic_dipole_eV": {"PBEsol": [-3.4, -3.4, -4.1, 0.0, 0.0, 0.0], "r²SCAN": [-3.6, -3.6, -3.6, 0.0, 0.0, 0.0], "RPBE": [-3.2, -3.2, -3.6, 0.0, 0.0, 0.0]}, "relaxation_volume_Å3": {"PBEsol": -1.6, "r²SCAN": -1.6, "RPBE": -1.7}, "slopes_of_the_formation_energy": {"meV_per_%_of_biaxial_strain": {"(0 0 1)": {"PBEsol": 52, "r²SCAN": 59, "RPBE": 52}}, "meV_per_%_of_strain_under_uniaxial_stress": {"[1 0 0]": {"PBEsol": 18, "r²SCAN": 21, "RPBE": 18}}}, "agreement_of_the_methods": "Each of the defect's volumes and slopes has 3 methods. Of the 3 that aren't close to zero, they agree on every sign, and their range is a median 12% of the largest size.", "series_in_PBEsol": {"hydrostatic_pressure": {"volume_change_%": [-1.5, 0.0, 1.5], "pressure_GPa": [5.57, 0.0, -5.19], "defect": {"change_in_formation_energy_meV": [-54, 0, 53], "mean_distance_from_W_to_its_6_nearest_N_Å": [2.186, 2.196, 2.207]}}, "biaxial_strain_on_(0 0 1)": {"strain_%": [-2.0, -1.0, 0.0, 1.0, 2.0], "stress_GPa": [-17.87, -8.59, 0.0, 7.93, 15.24], "volume_change_per_unit_strain": 1.63, "defect": {"change_in_formation_energy_meV": [-110, -54, 0, 49, 94], "mean_distance_from_W_to_its_6_nearest_N_Å": [2.177, 2.187, 2.196, 2.206, 2.216]}}, "uniaxial_stress_along_[1 0 0]": {"strain_%": [-1.0, 0.0, 1.0], "stress_GPa": [-6.01, 0.0, 5.63], "volume_change_per_unit_strain": 0.58, "defect": {"change_in_formation_energy_meV": [-15, 0, 22], "mean_distance_from_W_to_its_6_nearest_N_Å": [2.193, 2.196, 2.2]}}}, "run_times": ["PBEsol relaxation, in the DFT code (96 atoms): 31 s on 32 vCPUs (Intel Xeon).", "PBEsol relaxation and search for lower states of the perfect supercell, in the DFT code (96 atoms): 102 s on 32 vCPUs (AMD EPYC).", "PBEsol relaxation and search for lower states, in the DFT code (96 atoms): 709 s on 32 vCPUs (Intel Xeon).", "PBEsol relaxations and searches for lower states under strain of the perfect supercell, in the DFT code, 3 runs (96 atoms): 244 to 500 s each on 32 vCPUs (AMD EPYC).", "PBEsol relaxations and searches for lower states under strain, in the DFT code, 3 runs (96 atoms): 977 to 2,192 s each on 32 vCPUs (AMD EPYC, Intel Xeon).", "r²SCAN relaxation and search for lower states of the perfect supercell, in the DFT code (96 atoms): 177 s on 32 vCPUs (AMD EPYC).", "r²SCAN relaxation and search for lower states, in the DFT code (96 atoms): 925 s on 32 vCPUs (Intel Xeon).", "RPBE relaxation and search for lower states of the perfect supercell, in the DFT code (96 atoms): 99 s on 32 vCPUs (AMD EPYC).", "RPBE relaxation and search for lower states, in the DFT code (96 atoms): 446 s on 32 vCPUs (Intel Xeon)."]}